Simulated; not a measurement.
{"material": "perovskite CaTiO₃ with 4 K for Ca and 4 Ta for Ti in 8 formula units, with its cations in a quasi-random order, stress-free", "wanted": "its permittivity, soft modes and gap, as a capacitor's dielectric", "series": ["perovskite ATiO₃ with 4 K for A and 4 Ta for Ti in 8 formula units, with its cations in a quasi-random order, stress-free: A changes", "perovskite CaTiO₃ with n times 1 K for Ca and 1 Ta for Ti, with its cations in a quasi-random order, stress-free: the share changes", "perovskite CaTiO₃ with 4 M for Ca and 4 Ta for Ti in 8 formula units, with its cations in a quasi-random order, stress-free: M changes", "perovskite CaTiO₃ with 4 K for Ca and 4 M for Ti in 8 formula units, with its cations in a quasi-random order, stress-free: M changes", "perovskite CaTiO₃ with 4 K for Ca in 8 formula units, made neutral, with its cations in a quasi-random order, stress-free: what makes it neutral changes"], "method": "Plane-wave PAW DFT in VASP 6.6.1 (a patched build, r10), at 0 K and without spin, in a neutral periodic cell, Ca₄K₄Ti₄Ta₄O₂₄. It has a cutoff of 600 eV, mostly the GW potentials, a correction for Pulay stress, and 8 k-points, moved a quarter of a step off Γ. Its cations' order is the one in that cell whose pair correlations are nearest to a random alloy's. The learned potential PET-MAD searched for distortions from 34 shaken starts, and PBEsol relaxed its lowest 3 minima and went on from the lowest. As the cell repeats, its added K and Ta atoms form an endless network of sites under 4 Å apart. Each functional relaxed the atoms and the lattice itself, and went on downhill wherever a vibration at Γ was unstable, alone or with a strain, whose stiffness was taken from the learned potential. So only distortions with this cell's period were tried. Force constants are by central differences: along all 117 directions in PBEsol, and along the soft and polar ones (29 in r²SCAN+rVV10 and 26 in the LDA) in the others, with PBEsol's between the rest. Optical permittivities and Born charges are by perturbation theory, which VASP doesn't have for meta-GGAs. So each permittivity that is labelled r²SCAN+rVV10 has that functional's structure and forces, but PBEsol's optical part and Born charges on that structure. For fields of 1 MV/cm, the atoms are relaxed at fixed strain under the field's forces on their zero-field Born charges, with the symmetry that the field leaves. Gaps are on a finer mesh through Γ. A hybrid's is for the r²SCAN+rVV10 structure, as PBEsol's gap there plus the hybrid's change from it on a coarse mesh. The dielectric-dependent hybrid is PBE0 with its share of exact exchange set to 1 over PBEsol's mean optical permittivity there.", "definitions": "Permittivities are relative and at fixed strain, for one domain with classical ions at 0 K, and have no part from moving walls, hopping defects or carriers. a, b and c are the conventional axes of the ideal perovskite structure, as this cell deforms them. Where it shears them, values along a, b and c are along the three perpendicular directions that lie nearest to them. A mean is a third of the trace. A numerical range is for every force constant being 0.1 eV/Å² stiffer or softer, and a permittivity is given as over a value where a direction that carries a dipole is too flat to resolve. The permittivity between two fields is the change in electric displacement over the change in field, each applied to the relaxed cell. An axis's soft mode is the lowest transverse vibration that gives at least a tenth of the ions' permittivity along it, or else the one that gives most. Where several give about a tenth, a slight change in the forces can change which that is. A negative frequency is an imaginary one. A polar distortion is one that allows a polarisation which the ions on their ideal sites wouldn't, and may be only a dopant's off-centring. Shifts are from the nearest ideal sites, less the anions' mean shift. Their polarisation has no part from the electrons, and includes that of the atoms that move around a dopant or vacancy, which isn't ferroelectricity. Space groups hold within 0.012 Å, and coordinations are Hoppe's effective ones. A cell's framework is the bonds of the cations on Ti's sites, up to 1.3 times each one's mean length. The cell counts as its phase while it keeps most of the ideal framework's bonds, gains few others, and keeps roughly its shape, so it may be tilted, distorted, or rebuilt around a dopant.", "known_errors": ["Against measurements, where the first method is judged by marks that were set beforehand. In these checks alone, a cell with any polar distortion counts as having a 1/ε of 0, since none of the measured crystals is ferroelectric.", "1/ε of titanates and KTaO₃ at room temperature, in r²SCAN+rVV10, PBEsol and the LDA: 5 values are off by a mean 46%, 61% and 32%, or with signs −43%, −61% and −12% (mark 20%). That misses. Scored again afterwards, with each polar cell's own permittivity: 5 values are off by a mean 36%, 42% and 32%, or with signs −33%, −41% and −12%.", "1/ε of rutile, titanates and BaZrO₃ under 50 K, in r²SCAN+rVV10, PBEsol and the LDA: 6 values are off by a mean 32%, 49% and 31%, or with signs −27%, −49% and −2.7% (mark 20%). That misses.", "1/ε between undoped oxides or their axes, in r²SCAN+rVV10, PBEsol and the LDA: 20 changes are off by 23%, 24% and 26% of their mean size (mark 50%); the sign is right in 20, 20 and 20 of 20 (mark 80%). That passes. Scored again afterwards, with each polar cell's own permittivity: 20 changes are off by 24%, 26% and 26% of their mean size; the sign is right in 20, 19 and 20 of 20.", "1/ε with doping or alloying, in rutile, perovskites and MgO, where Al in rutile has only a sign, in r²SCAN+rVV10, PBEsol and the LDA: 7 changes are off by 132%, 122% and 136% of their mean size (mark 50%); the sign is right in 8, 5 and 7 of 10 (mark 80%). That misses. Scored again afterwards, with each polar cell's own permittivity: 7 changes are off by 62%, 72% and 63% of their mean size; the sign is right in 8, 6 and 7 of 10.", "Whether a crystal, alloy or strained film is ferroelectric when cold, in r²SCAN+rVV10, PBEsol and the LDA: it's right in 17, 15 and 17 of 19 (mark 80%). That passes.", "SrTiO₃'s permittivity between ±1 MV/cm at room temperature, from a fit that is probably extrapolated, and which of two directions in rutile a field lowers more, in r²SCAN+rVV10, PBEsol and the LDA: 1 value is off by 39%, 54% and 17%, or with signs 39%, 54% and 17% (mark 30%); the sign is right in 1, 1 and 1 of 1 (mark 100%). That misses.", "Undoped oxides' soft modes at room temperature, in r²SCAN+rVV10, PBEsol and the LDA: 11 values are off by a mean 17%, 27% and 15%, or with signs −14%, −27% and −9% (mark 15%). That misses.", "Undoped oxides' lattice constants at room temperature, in r²SCAN+rVV10, PBEsol and the LDA: 12 values are off by a mean 0.2%, 0.3% and 1.2%, or with signs −0.2%, −0.3% and −1.2% (mark 0.5%). That passes.", "Undoped oxides' optical permittivity, which for the first method is PBEsol's on its structure, in r²SCAN+rVV10, PBEsol and the LDA: 7 values are off by a mean 15%, 16% and 15%, or with signs 15%, 16% and 15% (mark 10%). That misses.", "Undoped oxides' gaps, mostly optical ones, in HSE06, the dielectric-dependent hybrid, r²SCAN+rVV10, PBEsol and the LDA: 18 values are off by a mean 8%, 6%, 29%, 42% and 40%, or with signs −2.6%, 3.0%, −29%, −42% and −40% (mark 10%); 11 changes are off by 38%, 20%, 38%, 48% and 43% of their mean size (mark 50%); the sign is right in 10, 11, 10, 9 and 10 of 11 (mark 80%). That passes.", "Undoped CaTiO₃'s permittivity in r²SCAN+rVV10 is about 290 to 590 along its axes, against a measured 170 at room temperature (quoted by Železný and others).", "A ferroelectric cell's permittivity is that of one frozen domain. So a dopant or strain that makes it more polar can lower it here, and yet raise it at room temperature, by bringing the Curie point nearer. No such permittivity has a check against measurements.", "A finer k-mesh moved a soft mode's force constant by up to 0.1 eV/Å² in rutile, anatase and SrTiO₃, which is about 3% of a permittivity of 100, and 30% of one of 1,000. Equivalent axes can differ by as much. Four cases were repeated whole on finer meshes, which moved their gaps by under 1%.", "In the first 63 repeats in Quantum ESPRESSO, with other potentials, PBEsol's 1/ε differed by a median 3%. Soft crystals differed more: KTaO₃'s permittivity was about 330 here and 2,500 there, and BaO's 109 and 75.", "A doped cell is one arrangement, and not an average over them. So the arrangement, and the cell's shape, can decide the sign of a change, and of a trend with the share.", "The learned potential slightly favours polar forms. Of the first 135 cells that were searched again from another seed, two ended lower, by 1 and 4 meV per formula unit. "], "doubts": ["Some of these results are doubtful; see the notes after them."], "static_permittivity_along_a_b_c": {"r²SCAN+rVV10": [121, 180, 187], "PBEsol": [111, 242, 195], "LDA": [180, 268, 142]}, "principal_static_permittivities": {"r²SCAN+rVV10": [118, 180, 190], "PBEsol": [97.7, 193, 258], "LDA": [137, 148, 304]}, "optical_permittivity_along_a_b_c": {"PBEsol on the r²SCAN+rVV10 structure": [5.61, 5.53, 5.68], "PBEsol": [5.55, 5.49, 5.66], "LDA": [5.72, 5.63, 5.74]}, "along b (the most polarisable axis in PBEsol)": {"static_permittivity's_numerical_range": {"r²SCAN+rVV10": [156, 217], "PBEsol": [146, "no upper bound"], "LDA": [206, 461]}, "permittivity_between_fields_of_±1_MV_per_cm": {"r²SCAN+rVV10": 123, "PBEsol": 146, "LDA": 111}, "polarisation_gained_in_each_field_uC_per_cm2": {"r²SCAN+rVV10": [13.26, 8.28], "PBEsol": [10.3, 15.41], "LDA": [9.12, 10.4]}, "energy_stored_in_each_field_J_per_cm3": {"r²SCAN+rVV10": [4.23, 3.7], "PBEsol": [4.16, 3.65], "LDA": [3.69, 4.1]}}, "soft_mode_along_a_b_c_per_cm": {"r²SCAN+rVV10": [69, 55, 83], "PBEsol": [62, 23, 74], "LDA": [38, 38, 84]}, "its_share_of_the_ions'_permittivity": {"r²SCAN+rVV10": [0.52, 0.6, 0.38], "PBEsol": [0.3, 0.53, 0.1], "LDA": [0.37, 0.64, 0.13]}, "the_cell's_lowest_and_highest_optical_vibration_per_cm": {"PBEsol": [23, 904]}, "gap_eV": {"r²SCAN+rVV10": 2.63, "PBEsol": 2.28, "LDA": 2.23, "HSE06": 3.71, "dielectric-dependent hybrid": 3.82}, "dielectric-dependent_hybrid's_share_of_exact_exchange": 0.178, "space_group": {"r²SCAN+rVV10": "P1, with a polar distortion", "PBEsol": "P1, with a polar distortion", "LDA": "P1, with a polar distortion"}, "a_b_c_A": {"r²SCAN+rVV10": [3.909, 3.913, 3.903], "PBEsol": [3.912, 3.915, 3.903], "LDA": [3.869, 3.874, 3.863]}, "angles_deg": {"r²SCAN+rVV10": [90.0, 90.0, 90.0], "PBEsol": [90.0, 90.0, 89.9], "LDA": [90.0, 90.0, 90.0]}, "volume_per_formula_unit_A3": {"r²SCAN+rVV10": 59.7, "PBEsol": 59.77, "LDA": 57.9}, "mean_polar_shift_of_Ti_along_a_b_c_A": {"r²SCAN+rVV10": [0.081, 0.051, -0.004], "PBEsol": [0.098, 0.088, -0.012], "LDA": [0.066, 0.063, -0.001]}, "mean_angle_at_the_anions_that_join_octahedra_deg": {"r²SCAN+rVV10": 164.1, "PBEsol": 163.7, "LDA": 162.2}, "what_explains_them_in_r²SCAN+rVV10": {"by_element": {"Ca": {"mean_bond_A": 2.567, "shortest_bond_A": 2.4, "coordination": 8.9, "largest_shift_A": 0.25, "mean_PBEsol_born_charge_along_a_b_c_e": [2.58, 2.43, 2.49]}, "K": {"mean_bond_A": 2.764, "shortest_bond_A": 2.573, "coordination": 10.9, "largest_shift_A": 0.1, "mean_PBEsol_born_charge_along_a_b_c_e": [1.12, 1.2, 1.17]}, "Ti": {"mean_bond_A": 1.949, "shortest_bond_A": 1.813, "coordination": 5.6, "largest_shift_A": 0.13, "mean_PBEsol_born_charge_along_a_b_c_e": [6.67, 6.6, 6.92]}, "Ta": {"mean_bond_A": 1.979, "shortest_bond_A": 1.95, "coordination": 6.0, "largest_shift_A": 0.05, "mean_PBEsol_born_charge_along_a_b_c_e": [8.15, 7.9, 8.21]}, "O": {"largest_shift_A": 0.46, "mean_PBEsol_born_charge_along_a_b_c_e": [-3.09, -3.02, -3.13]}}, "framework's_bonds": {"ideal": 48, "lost": 0, "new": 0}, "valence_edge": {"over_the_mean_potential_at_the_oxygen_cores_eV": 122.29, "elements'_shares": {"O": 0.98}}, "conduction_edge": {"over_the_mean_potential_at_the_oxygen_cores_eV": 124.92, "elements'_shares": {"Ti": 0.56, "Ta": 0.37}}}, "changes": {"from": "perovskite CaTiO₃, stress-free", "1000 over the mean static permittivity": {"r²SCAN+rVV10": 4.1, "PBEsol": 5.3, "LDA": -0.1, "methods_agree_on_the_sign": "too close to tell", "note": "In PBEsol this change is only an estimate, since a direction in the cell that it's compared with is too flat to resolve. With a force constant of 0.02 eV/Å² there, 1000 over that cell's permittivity is 0.2, but it could be from 0 to 0.9."}, "the permittivity between fields of ±1 MV/cm along the most polarisable axis": {"r²SCAN+rVV10": -68.0, "PBEsol": -62.0, "LDA": -38.0, "methods_agree_on_the_sign": "yes"}, "the gap, in eV": {"r²SCAN+rVV10": -0.21, "PBEsol": -0.15, "LDA": -0.19, "HSE06": -0.26, "dielectric-dependent hybrid": -0.04, "methods_agree_on_the_sign": "yes"}}, "r²SCAN+rVV10_structure": {"cell_A": [[7.818, 0.003, -0.001], [0.003, 7.827, -0.002], [-0.001, -0.002, 7.805]], "fractional_positions": {"Ca": "0.0246 0.0129 0.9971; 0.0216 0.0138 0.5011; 0.0198 0.4875 0.0004; 0.4884 0.0275 0.4977", "K": "0.0034 0.4972 0.5002; 0.5001 0.0065 0.0005; 0.4966 0.4873 0.0007; 0.4850 0.4957 0.5007", "Ti": "0.2618 0.2510 0.2478; 0.2496 0.2622 0.7488; 0.2556 0.7625 0.7502; 0.7623 0.2424 0.2520", "Ta": "0.2514 0.7498 0.2496; 0.7499 0.2504 0.7492; 0.7520 0.7479 0.2506; 0.7515 0.7524 0.7479", "O": "0.2214 0.2480 0.0013; 0.9933 0.2115 0.2585; 0.2636 0.9996 0.2473; 0.2493 0.2296 0.5015; 0.9981 0.2084 0.7424; 0.2653 0.9945 0.7534; 0.2022 0.7504 0.0001; 0.9980 0.7873 0.2833; 0.2190 0.4998 0.2437; 0.2732 0.7642 0.5001; 0.9972 0.7846 0.7192; 0.2208 0.4945 0.7577; 0.7680 0.2153 0.9997; 0.4935 0.2588 0.2512; 0.7201 0.9990 0.2915; 0.7450 0.2733 0.4996; 0.4978 0.2589 0.7511; 0.7205 0.9987 0.7065; 0.7868 0.7913 0.9998; 0.4993 0.7331 0.2251; 0.7832 0.5021 0.2135; 0.7274 0.7180 0.4996; 0.4998 0.7325 0.7728; 0.7837 0.4995 0.7866"}}, "notes_on_the_results": {"doubts": ["In PBEsol and the LDA a vibration that carries a dipole is so soft that the static permittivity along b (the most polarisable axis in PBEsol) is uncertain by more than 20%.", "In PBEsol a field of 1 MV/cm seems to switch the cell to another polarisation or form, which may even lie slightly lower, so the permittivity between the fields includes that jump, and may not be reversible.", "In r²SCAN+rVV10, PBEsol and the LDA the cell is polar, so its permittivity may be a frozen ferroelectric's, and far from that at room temperature.", "In PBEsol a vibration is so flat that the space group, and the directions of any tilts or polarisation, aren't settled."]}, "run_times": ["a search with the learned potential PET-MAD, 3 runs (20 to 40 atoms): 93 to 354 s each on 16 vCPUs (AMD EPYC, Intel Xeon).", "PBEsol relaxation in VASP, 4 runs (40 atoms): 498 to 742 s each on 32 vCPUs (AMD EPYC, Intel Xeon).", "PBEsol forces on displaced atoms in VASP, 13 runs (40 atoms): 1,071 to 2,070 s each on 32 vCPUs (AMD EPYC, Intel Xeon).", "r²SCAN+rVV10 relaxation in VASP, 3 runs (40 atoms): 991 to 1,491 s each on 32 vCPUs (AMD EPYC, Intel Xeon).", "PBEsol permittivity and Born charges by perturbation theory in VASP, 2 runs (40 atoms): 1,501 to 2,179 s each on 32 vCPUs (AMD EPYC, Intel Xeon).", "r²SCAN+rVV10 forces on displaced atoms in VASP, 12 runs (40 atoms): 893 to 1,456 s each on 32 vCPUs (AMD EPYC, Intel Xeon).", "r²SCAN+rVV10 relaxation under constant forces in VASP, 5 runs (40 atoms): 622 to 1,654 s each on 32 vCPUs (AMD EPYC, Intel Xeon).", "r²SCAN+rVV10 levels on a fine mesh in VASP (40 atoms): 987 s on 32 vCPUs (AMD EPYC).", "PBEsol relaxation under constant forces in VASP, 2 runs (40 atoms): 901 to 943 s each on 32 vCPUs (AMD EPYC).", "PBEsol levels on a fine mesh in VASP, 2 runs (40 atoms): 378 to 726 s each on 32 vCPUs (AMD EPYC, Intel Xeon).", "LDA relaxation in VASP (40 atoms): 666 s on 32 vCPUs (AMD EPYC).", "LDA forces on displaced atoms in VASP, 4 runs (40 atoms): 705 to 1,436 s each on 32 vCPUs (AMD EPYC, Intel Xeon).", "LDA permittivity and Born charges by perturbation theory in VASP (40 atoms): 1,182 s on 32 vCPUs (AMD EPYC).", "LDA relaxation under constant forces in VASP, 2 runs (40 atoms): 477 to 708 s each on 32 vCPUs (AMD EPYC).", "LDA levels on a fine mesh in VASP (40 atoms): 609 s on 32 vCPUs (AMD EPYC).", "HSE06 single point in VASP, 3 runs (20 to 40 atoms): 420 to 3,945 s each on 32 vCPUs (AMD EPYC).", "dielectric-dependent hybrid single point in VASP (40 atoms): 1,236 s on 32 vCPUs (Intel Xeon).", "PBEsol relaxation in VASP, 4 runs (20 atoms): 103 to 516 s each on 16 vCPUs (AMD EPYC, Intel Xeon).", "PBEsol forces on displaced atoms in VASP, 3 runs (20 atoms): 520 to 636 s each on 16 vCPUs (AMD EPYC).", "r²SCAN+rVV10 relaxation in VASP, 2 runs (20 atoms): 527 to 630 s each on 16 vCPUs (AMD EPYC, Intel Xeon).", "PBEsol permittivity and Born charges by perturbation theory in VASP, 2 runs (20 atoms): 509 to 872 s each on 16 vCPUs (AMD EPYC).", "r²SCAN+rVV10 forces on displaced atoms in VASP, 5 runs (20 atoms): 498 to 1,066 s each on 16 vCPUs (AMD EPYC, Intel Xeon).", "LDA relaxation in VASP, 2 runs (20 atoms): 141 to 279 s each on 16 vCPUs (AMD EPYC).", "LDA forces on displaced atoms in VASP, 4 runs (20 atoms): 144 to 623 s each on 16 vCPUs (AMD EPYC).", "PBEsol levels on a fine mesh in VASP, 2 runs (20 atoms): 107 to 189 s each on 16 vCPUs (AMD EPYC, Intel Xeon)."]}